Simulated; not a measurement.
{"formula": "SmRu2Ge2", "space_group": "I4/mmm", "property": "optical response and colour of a metal", "method": {"name": "r²SCAN", "program": "our DFT code", "known_error": "In our tests on 21 metals, its reflectance near 633 nm missed the measured one by 4 percentage points in the median, but by 19 to 28 in copper, TiN and AuAl₂, and in an earlier test by 38 in VN."}, "notes": ["The spectrum is that of independent particles, without local fields or spin–orbit coupling. The free electrons' damping isn't calculated, but taken as 0.1 eV. The transitions between bands are smeared by 0.1 eV, and their lifetimes, which would smooth peaks and dips, are left out.", "A reflectance is a flat surface's at normal incidence, and the colour is that of its mirror reflection in daylight. They and ε are means over polarisations. The film is free-standing and has that mean ε, and the sunlight is AM1.5G. The sphere is far smaller than the wavelength, and a value for a range is a mean over photon energy.", "The 4f electrons of Sm are held in the core, so every transition from or to them is missing.", "The lowest plasmon is taken as the first energy at which ε₁ rises through zero with an ε₂ under 2, or under 5 if that zero is sharp. The strongest peak of energy loss can lie far higher. Over 8 eV ε₁ often grazes zero, so the plasmon can be many eV wide, and another zero could have counted. Its energy hasn't been tested against measurement.", "The remaining notes are on the crystal's structure and ground state.", "Sm is calculated as trivalent, with its 4f electrons held in the core, so their moment and levels are left out. Its PAW file is pslibrary's, regenerated with an added f projector that was set by agreement with VASP."], "values": {"unscreened_plasma_energy_of_free_electrons_eV": 4.45, "least_unscreened_plasma_energy_over_polarisations_eV": 3.74, "polarisation_of_plasmon_and_onset": "along c", "lowest_plasmon_eV": 15.26, "interband_onset_eV": null, "reflectance_percent": {"450 nm": 40, "550 nm": 45, "633 nm": 48, "650 nm": 48}, "permittivity_at_633_nm": {"ε1": 4.6, "ε2": 17}, "interband_ε2": {"0.5 eV": 32, "0.75 eV": 31, "1 eV": 16, "1.25 eV": 12, "1.5 eV": 11, "2 eV": 16, "3 eV": 9.3, "5 eV": 8.7}, "colour_CIELAB": {"L*": 73, "a*": 1, "b*": 6, "C*": 6}, "sunlight_absorbed_by_an_opaque_piece_percent": 50, "daylight_through_a_10_nm_film_percent": 30, "width_of_hyperbolic_range_eV": 0.0, "absorption_of_a_small_sphere_in_water_um2_per_um3": {"400 to 700 nm": 17, "700 to 1350 nm": 8.0}, "mean_interband_ε2_from_800_to_2500_nm": 20}, "structure": {"cell": {"a": 4.259, "c": 9.913}, "sites": [["Sm", "2a", 0, 0, 0], ["Ru", "4d", 0, 0.5, 0.25], ["Ge", "4e", 0, 0, 0.3675]], "relaxed_in": "r²SCAN", "starting_structure": "a measured one from the Crystallography Open Database"}, "ground_state": {"method": "r²SCAN", "program": "our DFT code", "energy_above_hull_meV_per_atom": 0, "magnetic_order_without_4f_moments": "none"}, "notes_on_the_results": {"notes": ["The free electrons' plasma energy is 4.45 eV (3.7 across c and 5.6 along c). The plasmon is given for light polarised along c, where the crystal conducts best. That polarisation's ε₁ first rises through zero at 2.25 eV, but with an ε₂ of 6.7 that is too damped to count as a plasmon. The lowest zero that is sharp, or has little loss, is the plasmon at 15.26 eV.", "Up to 8 eV, the mean ε₂ of the transitions between bands has local peaks of 35 at 0.6 eV, 16 at 2.0 eV, 12 at 4.4 eV and 11 at 7.2 eV. For light polarised along c, the ε₂ of the transitions between bands is already over 1 at 0.3 eV, the lowest energy that is looked at, so no onset is given. A clear window, in which it stays under 1 just above the plasmon, is looked for only where the plasmon lies under 5 eV.", "At 633 nm, by axis, ε is 7.9 + 20i across c and −2.0 + 11i along c.", "The absorption of a small sphere of it in water has no strong, clear peak between 0.5 and 5 eV, but rises to 47 μm² per μm³ by 5 eV. The sphere's plasmon needs ε₁ near −3.5 and a small ε₂.", "From 1.20 eV to 2.25 eV, ε₁ is negative for one polarisation and positive for another, and that is the widest of several such stretches. But to count as hyperbolic it has to be larger in size than ε₂ in both, and no such range is 0.05 eV wide. Within that stretch it comes nearest at 1.44 eV, where ε is 6.8 + 12i across c and −5.9 + 10i along c."]}, "run_times": {"this_property": ["Our DFT code, r²SCAN single point with independent-particle optics (5 atoms, 600 k-points, 42 empty bands): 4.5 min on 4 vCPUs (AMD EPYC)."]}}